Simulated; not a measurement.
{"formula": "Ca3Cu4Ga4", "space_group": "I-43m", "property": "relaxed structure and formation energy", "method": {"name": "r²SCAN", "program": "dft", "known_error": "On alloys and other crystals with few anions or none in our tests, it missed measured formation enthalpies by 0.05 eV per atom and volumes by 1.5% on average. Its competing phases and elements may have used any of our builds. Put on one zero, their energies agreed within 0.13 meV per atom in nine of ten, but about one magnetic run in fifty ended in another state."}, "notes": ["A learned potential took the relaxation's first steps, and DFT finished it. No distortion of lower symmetry was looked for, except any that an order of spins or orbitals brings, so the crystal may be unstable against one.", "The hull is built from a list of measured and predicted phases of these elements, in the same method. Most of those were relaxed by a learned potential and then loosely by DFT, which in a few left the potential's cell as it was.", "In our tests the cohesive energies of 22 transition metals missed by 0.4 eV per atom on average, and a compound carries its elements' errors in proportion.", "The states at the Fermi level are averaged over about 0.1 eV.", "The formation energy is relative to fcc Ca, fcc Cu and α-Ga.", "Our list of phases has no other structure of this formula, so none was compared."], "values": {"formation_energy_eV_per_atom": -0.356, "energy_above_hull_meV_per_atom": 30, "cohesive_energy_eV_per_atom": 3.37, "band_gap_eV": 0.0, "states_at_fermi_level_per_eV_per_atom": 0.48, "unenhanced_sommerfeld_coefficient_mJ_per_K2_per_mol_of_atoms": 1.13, "density_g_per_cm3": 5.2, "volume_Å3_per_atom": 18.97, "magnetic_order": "none", "dimensions_of_bonding": 3, "is_polar": false, "nearest_neighbours_Å": {"Cu–Ga": 2.33, "Ca–Ga": 3.08}, "neighbours": {"Ca": "8 Ga (4 at 3.08 and 4 at 3.52 Å), 4 Cu at 3.10 Å and 4 Ca at 3.74 Å", "Cu": "4 Ga (1 at 2.33 and 3 at 2.52 Å), 3 Cu at 2.59 Å and 3 Ca at 3.10 Å", "Ga": "4 Cu (1 at 2.33 and 3 at 2.52 Å) and 6 Ca (3 at 3.08 and 3 at 3.52 Å)"}, "shortest_distances_of_other_pairs_Å": {"Ga–Ga": 3.9}, "lowest_mixture_of_other_formulas": [{"formula": "CaCu5", "space_group": "P6/mmm", "share_of_atoms": 0.364, "formation_energy_eV_per_atom": -0.115, "structure_is_from": "the Materials Project"}, {"formula": "Ca2CuGa3", "space_group": "Cm", "share_of_atoms": 0.364, "formation_energy_eV_per_atom": -0.496, "structure_is_from": "Alexandria"}, {"formula": "CaGa2", "space_group": "P6_3/mmc", "share_of_atoms": 0.273, "formation_energy_eV_per_atom": -0.601, "structure_is_from": "the Materials Project"}], "energy_above_that_mixture_meV_per_atom": 30}, "structure": {"cell": {"a": 7.473}, "sites": [["Ca", "6b", 0, 0.5, 0.5], ["Cu", "8c", 0.1225, 0.1225, 0.1225], ["Ga", "8c", 0.3023, 0.3023, 0.3023]], "relaxed_in": "r²SCAN", "before_relaxation": {"source": "a calculated one from the Alexandria database", "space_group": "I-43m", "cell": {"a": 7.559}, "sites": [["Ca", "6b", 0, 0.5, 0.5], ["Cu", "8c", 0.1223, 0.1223, 0.1223], ["Ga", "8c", 0.3017, 0.3017, 0.3017]]}}, "notes_on_the_results": {"notes": ["No lower state came from starting with parallel or opposed spins."]}, "run_times": {"relaxation_and_ground_state": ["The learned potential PET-MAD, first guess at the structure, which DFT may not use (11 atoms): 11 s on 4 vCPUs (AMD EPYC).", "r²SCAN single point, 8 runs: from 11 s (11 atoms, 6×6×6 k-mesh, light settings) to 51 s (22 atoms, 108 k-points, spin-polarised, light settings) on 4 vCPUs (AMD EPYC), summing to 3.3 min.", "r²SCAN single point (22 atoms, 108 k-points, spin-polarised, light settings): 16 s on 16 vCPUs (AMD EPYC).", "r²SCAN relaxation (11 atoms, 6×6×6 k-mesh, 4 steps): 21 s on 4 vCPUs (AMD EPYC).", "r²SCAN single point with band energies (11 atoms, 6×6×6 k-mesh, bands at 50 k-points): 27 s on 4 vCPUs (AMD EPYC).", "Together these used 21 vCPU-minutes."]}}